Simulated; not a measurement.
{"material": "amorphous SiO₂/largely crystalline HfO₂ with an oxide layer of 50% Dy and 50% Nd", "family": "dipole layers between amorphous silica and largely crystalline hafnia", "design": {"dopant": "Dy", "codopant": "Nd", "share": 50}, "added_cations_1e14_per_cm2": {"Dy": 3.63, "Nd": 3.63}, "method": "Learned potentials made this structure. NEP89 quenched the two films, and PET-MAD relaxed them, and then, with every mass set to 25 u, melted the middle of the stack at 5000 K, held it at 3200 K for 4.5 ps, cooled it to 1400 K in 9 ps and then to 100 K, and relaxed it. r²SCAN in our DFT code at 500 eV (PAW, Γ point, dipole correction) then relaxed it for up to 12 steps, towards 0.12 eV/Å. Atoms tagged 0 stayed where the potentials put them, and those tagged 2 moved as one body. The undoped stacks' and crystalline oxides' values were calculated beforehand in our DFT code, with the same PAW files. A threshold shift is the vacuum step of a blank, which is the same stack with a layer of HfO₂, less this stack's. The learned potential is poor for open 4f shells, so it melted Y in place of Dy, and only the DFT relaxation tells the two apart. There Dy is trivalent, with its 4f electrons held in the core, so their levels are left out of the gap. The learned potential is poor for open 4f shells, so it melted La in place of Nd, and only the DFT relaxation tells the two apart. There Nd is trivalent, with its 4f electrons held in the core, so their levels are left out of the gap.", "check_against_measurements": "This method missed its check: for six elements, differences between mean shifts were 0.32 V off, where 0.25 was allowed and predicting no change gives 0.44. That supports a large change's direction, and not its size. The other quantities are unchecked. Measured with Dy alone, in other stacks: about −0.25 V from a 1 nm cap, of which an unknown share reached the interface (Van Elshocht et al., Journal of Vacuum Science and Technology B 27, 209, 2009). No measured shift was compared for Nd.", "limits": "There is no silicon channel, gate metal or fixed charge, and the layer was put at the interface by hand. The potentials have no explicit long-range electrostatics. PET-MAD's energies favour large dipoles more than r²SCAN's do, so it probably exaggerates differences between layers. The slab's free faces can set its gap. The melt's height is fixed by an assumed volume for each oxide, which the added thickness mostly repeats.", "note": "This is one small glass. Its step scatters from glass to glass by 0.6 to 1.2 V, depending on the layer, so only the mean of many is a prediction. A state's shares are as our DFT code divides it among the atoms, and another division would give other shares.", "caution": "Some of these results are doubtful; see the notes after them.", "zero_of_the_shifts": "The blank only adds HfO₂ to HfO₂, which should shift nothing, yet its vacuum step lies 0.26 ± 0.05 V from that of the stack with no layer, for an unknown cause. So the zero of these shifts is unsure by about that much, and those from the blank were mostly more negative than the measured ones.", "threshold_shift_of_all_cells_V": {"mean": -0.592, "standard_error": 0.069, "cells": 128, "mean_from_the_stack_with_no_layer": -0.327}, "r2SCAN": {"vacuum_step_hafnia_less_silica_eV": -1.599, "slab_gap_eV": 3.74, "highest_filled_state_shares": {"O": 0.93, "Si": 0.01, "Hf": 0.01, "Dy": 0.03, "Nd": 0.02}, "lowest_empty_state_shares": {"O": 0.39, "Si": 0.0, "Hf": 0.61, "Dy": 0.0, "Nd": 0.0}, "threshold_shift_V": -0.096, "largest_force_left_eV_per_angstrom": 0.115, "dopants": {"Dy": {"effective_coordination_number": 5.29, "oxygen_bond_angstrom": 2.274, "share_of_its_oxygens_on_Si": 0.41, "share_of_its_oxygens_on_Hf": 0.47}, "Nd": {"effective_coordination_number": 4.6, "oxygen_bond_angstrom": 2.343, "share_of_its_oxygens_on_Si": 0.44, "share_of_its_oxygens_on_Hf": 0.44}}, "Si_O_Si_bridges": 43, "oxygens_on_one_Si": 10, "O_O_bonds": 0}, "structure_from_the_learned_potentials": {"cell_angstrom": [10.5, 10.5, 29.0], "elements": "O O O O O Si Si O O O O O O O Si O O Si O O O Si Si Si Si O O Si O O O Si O Si O O O O O O O Si O O O Si O Si O O Si Si O O Si O Si O O Si Si O O O Si O Si O O Si O Si O O O O Hf Hf O Hf Hf O O O O O O O O Hf O O Hf Hf O Hf O Hf Hf O O O Hf O Hf Hf O Hf O Hf O O O O Hf O Hf Hf O Hf O Hf O Hf O O O O O O O O O O O O O O O Hf Hf Hf O O O Dy O O O O Dy O Nd O Nd O Nd O O O Dy Nd O Dy", "tags": "00010000110000011110000101110100111110010010011010111110110100111001111021121221221111122221212221111121122211212212122211121112221211222121211211111111111111111111", "positions_angstrom": [[8.595, 2.858, 5.112], [7.49, 2.323, 7.423], [4.572, 2.184, 7.707], [3.878, 7.778, 13.744], [8.938, 7.068, 8.364], [7.246, 3.088, 6.014], [4.482, 1.883, 6.118], [7.182, 4.684, 6.296], [6.419, 1.789, 13.273], [4.757, 10.359, 9.41], [0.291, 10.341, 7.777], [3.583, 8.041, 5.661], [9.866, 8.601, 6.071], [5.073, 6.066, 6.225], [10.054, 2.414, 5.715], [2.007, 5.454, 11.992], [4.474, 6.129, 11.556], [4.473, 1.498, 9.222], [7.848, 5.8, 10.587], [5.875, 2.416, 5.434], [7.478, 7.368, 6.262], [3.532, 6.531, 6.265], [8.811, 2.454, 8.345], [4.969, 6.981, 12.841], [6.568, 6.095, 6.799], [8.793, 3.682, 9.395], [2.826, 1.19, 9.366], [3.252, 2.389, 13.178], [2.935, 6.519, 7.785], [3.306, 4.629, 9.821], [10.207, 0.818, 5.377], [3.209, 9.513, 6.248], [3.863, 3.671, 12.32], [0.762, 9.092, 11.084], [0.625, 10.124, 12.285], [7.261, 8.867, 14.871], [9.013, 1.145, 9.302], [2.65, 5.409, 5.451], [6.499, 6.269, 8.42], [5.338, 2.109, 10.485], [4.184, 0.282, 5.873], [2.167, 3.931, 5.992], [1.089, 5.927, 9.507], [8.343, 9.506, 7.89], [10.048, 2.59, 7.325], [7.656, 6.866, 9.401], [4.079, 1.088, 12.539], [9.527, 10.202, 8.787], [8.077, 3.462, 11.995], [0.786, 3.398, 5.288], [3.432, 4.925, 11.413], [8.677, 9.012, 14.075], [10.043, 9.361, 10.037], [9.025, 0.139, 14.368], [0.765, 5.995, 11.097], [2.064, 4.099, 7.626], [3.131, 10.052, 9.279], [10.106, 4.928, 11.39], [1.741, 9.798, 5.653], [8.647, 4.411, 10.856], [8.673, 8.107, 7.095], [3.147, 9.31, 7.85], [2.211, 9.216, 10.306], [5.885, 8.147, 12.246], [7.042, 8.967, 11.545], [3.262, 2.797, 5.587], [2.335, 5.307, 8.697], [7.31, 8.284, 10.098], [6.527, 10.497, 11.459], [5.621, 1.261, 11.936], [8.392, 8.934, 12.448], [0.245, 10.005, 6.187], [3.905, 2.708, 23.821], [5.02, 2.786, 20.228], [2.526, 6.146, 20.064], [1.464, 2.707, 23.881], [8.894, 0.938, 19.684], [2.613, 4.457, 23.456], [9.113, 7.956, 21.867], [0.786, 9.652, 18.134], [0.024, 6.206, 22.357], [9.154, 9.712, 23.817], [5.036, 6.149, 20.162], [2.252, 4.601, 18.202], [10.044, 7.943, 18.145], [4.872, 1.245, 18.151], [4.786, 9.712, 20.065], [9.153, 2.711, 23.82], [6.712, 2.709, 23.874], [2.612, 0.956, 23.455], [6.393, 0.959, 22.056], [6.414, 2.694, 16.061], [7.859, 4.458, 23.448], [3.654, 4.442, 19.758], [1.463, 9.705, 23.88], [0.026, 2.708, 22.351], [9.116, 0.965, 21.863], [0.98, 2.802, 18.451], [3.758, 1.142, 19.805], [4.887, 7.819, 18.133], [0.78, 6.248, 16.481], [10.214, 4.428, 18.241], [2.612, 7.955, 23.457], [7.431, 0.761, 17.766], [1.018, 6.279, 18.531], [5.274, 6.209, 22.347], [6.388, 4.459, 22.057], [7.86, 7.958, 23.449], [9.743, 7.906, 14.566], [6.387, 2.739, 18.066], [3.865, 0.959, 21.869], [2.02, 2.474, 16.79], [6.712, 6.209, 23.873], [3.906, 9.711, 23.827], [8.803, 8.018, 19.746], [3.864, 7.963, 21.87], [3.703, 7.781, 19.755], [7.862, 0.959, 23.447], [1.141, 0.958, 22.066], [0.028, 9.706, 22.35], [10.263, 6.225, 20.183], [8.848, 4.413, 19.743], [1.556, 9.586, 16.259], [5.275, 2.708, 22.348], [7.733, 2.595, 19.692], [7.766, 6.214, 19.936], [3.467, 6.366, 15.924], [1.139, 4.459, 22.07], [1.465, 6.206, 23.888], [3.908, 6.209, 23.824], [10.271, 9.698, 20.139], [6.713, 9.709, 23.875], [2.381, 0.307, 18.635], [2.455, 2.721, 19.869], [9.11, 4.464, 21.865], [3.861, 4.463, 21.867], [9.154, 6.208, 23.828], [10.223, 2.696, 20.228], [1.141, 7.953, 22.068], [6.16, 9.687, 18.386], [5.274, 9.71, 22.351], [6.34, 6.178, 18.435], [7.656, 9.812, 19.934], [6.39, 7.96, 22.058], [10.278, 1.031, 18.16], [7.042, 0.624, 15.432], [0.569, 7.532, 11.565], [2.065, 8.125, 18.665], [5.39, 9.867, 16.406], [6.586, 6.176, 16.454], [6.791, 3.929, 13.929], [7.358, 8.04, 18.222], [3.274, 0.688, 16.242], [1.654, 2.223, 13.109], [8.944, 5.984, 16.035], [7.541, 4.492, 18.13], [1.686, 7.62, 14.892], [3.752, 2.66, 14.71], [8.662, 4.297, 14.734], [4.902, 4.364, 18.077], [5.307, 7.634, 15.625], [10.054, 1.548, 12.772], [5.814, 5.999, 13.825], [3.408, 4.321, 16.322]]}, "structure_after_r2SCAN": {"cell_angstrom": [10.5, 10.5, 29.0], "elements": "O O O O O Si Si O O O O O O O Si O O Si O O O Si Si Si Si O O Si O O O Si O Si O O O O O O O Si O O O Si O Si O O Si Si O O Si O Si O O Si Si O O O Si O Si O O Si O Si O O O O Hf Hf O Hf Hf O O O O O O O O Hf O O Hf Hf O Hf O Hf Hf O O O Hf O Hf Hf O Hf O Hf O O O O Hf O Hf Hf O Hf O Hf O Hf O O O O O O O O O O O O O O O Hf Hf Hf O O O Dy O O O O Dy O Nd O Nd O Nd O O O Dy Nd O Dy", "tags": "00010000110000011110000101110100111110010010011010111110110100111001111021121221221111122221212221111121122211212212122211121112221211222121211211111111111111111111", "positions_angstrom": [[8.595, 2.858, 5.112], [7.49, 2.323, 7.423], [4.572, 2.184, 7.707], [3.748, 7.884, 13.429], [8.938, 7.068, 8.364], [7.246, 3.088, 6.014], [4.482, 1.883, 6.118], [7.182, 4.684, 6.296], [6.405, 1.876, 13.14], [4.752, 10.374, 9.398], [0.291, 10.341, 7.777], [3.583, 8.041, 5.661], [9.866, 8.601, 6.071], [5.073, 6.066, 6.225], [10.054, 2.414, 5.715], [2.07, 5.475, 11.976], [4.454, 6.241, 11.288], [4.465, 1.507, 9.197], [7.854, 5.769, 10.585], [5.875, 2.416, 5.434], [7.478, 7.368, 6.262], [3.532, 6.531, 6.265], [8.811, 2.454, 8.345], [4.878, 7.045, 12.629], [6.568, 6.095, 6.799], [8.853, 3.726, 9.337], [2.82, 1.203, 9.353], [3.308, 2.461, 13.03], [2.935, 6.519, 7.785], [3.285, 4.557, 9.777], [10.207, 0.818, 5.377], [3.209, 9.513, 6.248], [3.988, 3.75, 12.235], [0.77, 9.138, 11.074], [0.623, 10.203, 12.24], [7.253, 9.015, 14.705], [9.014, 1.147, 9.305], [2.65, 5.409, 5.451], [6.499, 6.269, 8.42], [5.369, 2.164, 10.394], [4.184, 0.282, 5.873], [2.167, 3.931, 5.992], [1.133, 5.996, 9.52], [8.343, 9.506, 7.89], [10.048, 2.59, 7.325], [7.659, 6.845, 9.396], [4.083, 1.133, 12.401], [9.527, 10.202, 8.787], [8.256, 3.359, 11.912], [0.786, 3.398, 5.288], [3.479, 4.968, 11.324], [8.669, 9.169, 13.927], [10.055, 9.327, 10.01], [8.99, 0.295, 14.196], [0.822, 6.053, 11.109], [2.064, 4.099, 7.626], [3.13, 10.065, 9.271], [10.146, 5.003, 11.371], [1.741, 9.798, 5.653], [8.729, 4.412, 10.814], [8.673, 8.107, 7.095], [3.147, 9.31, 7.85], [2.219, 9.23, 10.301], [5.93, 8.183, 12.232], [7.042, 9.007, 11.465], [3.262, 2.797, 5.587], [2.335, 5.307, 8.697], [7.278, 8.269, 10.048], [6.519, 10.529, 11.37], [5.634, 1.306, 11.823], [8.423, 9.007, 12.31], [0.245, 10.005, 6.187], [3.795, 2.874, 23.446], [4.922, 2.952, 19.853], [2.441, 6.311, 19.684], [1.353, 2.873, 23.507], [8.78, 1.095, 19.308], [2.503, 4.623, 23.081], [9.003, 8.123, 21.492], [0.678, 9.813, 17.739], [-0.086, 6.372, 21.982], [9.044, 9.878, 23.442], [4.936, 6.308, 19.796], [2.129, 4.742, 17.872], [9.948, 8.086, 17.761], [4.722, 1.463, 17.765], [4.675, 9.884, 19.697], [9.043, 2.877, 23.445], [6.602, 2.875, 23.5], [2.502, 1.123, 23.08], [6.283, 1.125, 21.681], [6.472, 2.885, 15.772], [7.749, 4.624, 23.074], [3.554, 4.598, 19.383], [1.353, 9.871, 23.505], [-0.084, 2.874, 21.976], [9.005, 1.131, 21.489], [0.856, 2.975, 18.07], [3.639, 1.318, 19.432], [4.801, 7.991, 17.772], [0.762, 6.352, 16.139], [10.086, 4.616, 17.859], [2.502, 8.121, 23.082], [7.313, 0.924, 17.486], [0.943, 6.457, 18.177], [5.164, 6.375, 21.972], [6.278, 4.625, 21.683], [7.749, 8.124, 23.074], [9.731, 8.068, 14.431], [6.288, 2.915, 17.751], [3.755, 1.125, 21.495], [1.834, 2.649, 16.397], [6.602, 6.375, 23.498], [3.796, 9.877, 23.452], [8.717, 8.187, 19.382], [3.754, 8.129, 21.495], [3.61, 7.945, 19.389], [7.752, 1.125, 23.072], [1.031, 1.124, 21.691], [-0.082, 9.872, 21.976], [10.173, 6.391, 19.821], [8.752, 4.583, 19.382], [1.527, 9.715, 15.901], [5.165, 2.874, 21.973], [7.636, 2.761, 19.358], [7.676, 6.396, 19.584], [3.391, 6.593, 15.677], [1.029, 4.625, 21.695], [1.355, 6.372, 23.513], [3.798, 6.375, 23.449], [10.166, 9.861, 19.758], [6.603, 9.876, 23.5], [2.259, 0.486, 18.264], [2.348, 2.881, 19.495], [9.0, 4.631, 21.49], [3.751, 4.629, 21.492], [9.044, 6.374, 23.454], [10.119, 2.862, 19.85], [1.031, 8.119, 21.693], [6.07, 9.836, 18.064], [5.164, 9.876, 21.977], [6.256, 6.349, 18.088], [7.548, 9.971, 19.614], [6.28, 8.126, 21.683], [10.158, 1.176, 17.78], [6.953, 0.774, 15.157], [0.644, 7.582, 11.634], [1.952, 8.323, 18.361], [5.276, 10.051, 16.077], [6.572, 6.385, 16.131], [6.781, 4.045, 13.795], [7.269, 8.223, 17.887], [3.189, 0.846, 15.996], [1.714, 2.372, 12.929], [8.928, 6.204, 15.774], [7.415, 4.662, 17.825], [1.647, 7.778, 14.59], [3.787, 2.7, 14.567], [8.657, 4.537, 14.47], [4.774, 4.527, 17.682], [5.227, 7.816, 15.335], [10.104, 1.677, 12.694], [5.606, 6.001, 13.634], [3.222, 4.522, 15.977]]}, "notes_on_the_results": {"known_limit": "Where our DFT code holds a lanthanide's 4f shell in the core, it uses pslibrary's PAW files with an added f projector. That projector was set by agreement with VASP, so a repeat in VASP isn't wholly independent. "}, "run_times": ["melt and quench of 2 cells with the learned potential PET-MAD, 64 runs (164 atoms): 3,372 to 6,911 s each on 4 vCPUs (AMD EPYC).", "r²SCAN relaxation in our DFT code, 128 runs (164 atoms): 130 to 1,704 s each on 16 vCPUs (AMD EPYC, Intel Xeon).", "HSE06 single point in our DFT code, 4 runs (164 atoms): 450 to 790 s each on 16 vCPUs (AMD EPYC)."]}